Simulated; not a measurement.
{"step": "Ir(CF3C(O)CC(CF3)O)(CO)2* → Ir(CO)2* + CF3C(O)CC(CF3)O*", "face": "Ir(111)", "about": "Part of a network of reactions for the thermal atomic layer deposition of Ir on itself. The slab was cut from the crystal at rev-vdW-DF2's lattice (a = 3.859 Å), and is 11.1 Å thick, with its lowest 67% of atoms held. In rev-vdW-DF2's tests of this slab with Cl, CO and an adatom, a finer k-mesh than the energies' moved an energy of adsorption by up to 0.02 eV (1.0%), a wider cell (where the site was the same) by 0.05 eV (2.3%), and more held layers by 0.06 eV (2.9%), where the percentages are of those energies' mean size.", "method": "Plane-wave PAW DFT in our DFT code. rev-vdW-DF2 made the structures and vibrations, from starts that learned potentials proposed, and r²SCAN+rVV10, optB88-vdW and RPBE are single points on those structures. optB88-vdW is close kin to rev-vdW-DF2, so their agreement shows little, and RPBE has no dispersion, so it binds large fragments too weakly. A star marks what is adsorbed. Each fragment is alone in its cell on a clean face, where a film that grows is crowded and rough. Energies are electronic, with no zero-point energy unless they say so. The slab is Ir150, with its lowest 100 atoms held, in a cell of 1.61 nm² by 30 Å, with a dipole correction. Its k-mesh is 2×2 shifted for structures and 3×3 shifted for energies, which are extrapolated from a Gaussian smearing of 0.2 eV. Each energy had a search for lower electronic states. rev-vdW-DF2's also tested for a magnet, and the other methods have spin only where it found one. Wavenumbers are with the slab held still, so by the reduced mass the stretch of a bond to one of its atoms is too low, by up to about half where that atom is much the lighter. Reactants and products are each at their lowest found, and apart, from runs that aren't among those timed here. Atoms count as bonded within 1.22 times the sum of their covalent radii plus 0.1 Å, and hollows of different stacking aren't told apart.", "search": "The learned potential PET-MAD began 32 scans, and refined the lowest, which it also tried at 24 other places. Another learned potential climbed from 32 copies of the lowest tops. A second search began from a low pose of Ir(CF3C(O)CC(CF3)O)(CO)2* that DFT had relaxed. DFT tried 2 of the lowest paths, and a lower one may exist. Moves between sites and conformers are taken to be faster than the step. One calculator jumped between all these structures, which is the likely cause of any warning on its trajectory's energy.", "known_errors": ["Against 15 barriers of small molecules on Ru, Rh, Ir and NiAl, derived from measurements (three are those of functionals that match molecular beams, one of them RPBE), the mean absolute error was 0.41 eV (46% of the mean size) in rev-vdW-DF2, 0.50 (55%) in r²SCAN+rVV10, 0.35 (39%) in optB88-vdW and 0.16 (18%) in RPBE. On average rev-vdW-DF2 put the 7 from the gas 0.56 eV (77%) too low, the 5 splittings on the surface 0.29 eV (31%) too low and the 3 recombinations 0.28 eV (22%) too high. In rev-vdW-DF2, 29 differences between them of over 0.2 eV (0.87 on average) were 58% off, and 86% had the right sign. So rev-vdW-DF2 missed our pass mark (0.2 eV and 25%, with differences under 50% off and 85% right in sign). RPBE met it. Trends between faces are barely tested. No measured case had a halogen, a precursor or a large ligand, or was on Mo or a silicide.", "In all 26 whole reactions that were checked against tabulated enthalpies (of metal halides, carbonyls and RuO₄), all four methods put the way from the gaseous precursor to the film too far uphill, by a mean 1.6 to 1.9 eV a molecule (47% to 57% of the mean size). Their spread doesn't show this error, and how it's shared among the steps is unknown.", "A random 162 steps were searched again on PET-MAD alone, about three times as hard and from another seed. In rev-vdW-DF2 its top was over 0.1 eV lower (about 14% of a typical barrier) in 24, and that much higher in 11. Only 10 of the lower ones were converged saddles that lead to the products, and those were at most 0.5 eV lower.", "As a test of the program alone, VASP made r²SCAN+rVV10 single points on the same structures for 1099 steps of smaller fragments without spin. Its barriers differed from our DFT code's by a mean 0.004 eV (0.6% of their mean size), and by at most 0.03."], "outcome": "The top is a saddle that was converged on DFT's forces, with a negative curvature along its mode. DFT relaxations from its two sides gave the structures before and after it. Those could stop at 0.05 eV/Å, so either may be a shelf and no true minimum.", "top_above_the_reactants_eV": {"rev-vdW-DF2": 0.5, "r²SCAN+rVV10": 0.53, "optB88-vdW": 0.45, "RPBE": 0.36, "range": "0.17 eV, 37% of their mean size (0.08 eV without RPBE)"}, "reaction_energy_eV": {"rev-vdW-DF2": 0.15, "r²SCAN+rVV10": 0.22, "optB88-vdW": 0.08, "RPBE": -0.37, "range": "0.59 eV, 288% of their mean size (0.14 eV without RPBE)", "signs": "differ, but only by RPBE's"}, "rates": {"about": "By transition-state theory, at kT/h over the highest in free energy of the top and the two sides, with no tunnelling, diffusion or count of equivalent paths. Where two fragments meet, a constant is per site, and is to be multiplied by both coverages. The adsorbate's atoms vibrate harmonically on a rigid slab, with imaginary modes and those under 50 cm⁻¹ raised to that, which understates the entropy of what is loosely bound.", "°C": [200, 300, 400], "forward": {"rev-vdW-DF2_zero_point_change_to_the_top_eV": -0.01, "rev-vdW-DF2_prefactor_over_the_top_at_300_°C_per_s": "1.9e+13", "log10_rate_constant_per_s": {"rev-vdW-DF2": [8.0, 8.9, 9.6], "r²SCAN+rVV10": [7.7, 8.7, 9.4], "optB88-vdW": [8.5, 9.4, 10.0], "RPBE": [9.5, 10.2, 10.7], "range": [1.8, 1.5, 1.3], "range_without_RPBE": [0.8, 0.7, 0.6]}}, "backward": {"rev-vdW-DF2_zero_point_change_to_the_top_eV": -0.02, "rev-vdW-DF2_prefactor_over_the_top_at_300_°C_per_s": "4.7e+11", "log10_rate_constant_per_s": {"rev-vdW-DF2": [8.2, 8.8, 9.2], "r²SCAN+rVV10": [8.6, 9.2, 9.5], "optB88-vdW": [7.9, 8.5, 9.0], "RPBE": [4.1, 5.5, 6.4], "range": [4.5, 3.7, 3.1], "range_without_RPBE": [0.7, 0.7, 0.5]}}}, "in_rev-vdW-DF2": {"apart": {"Ir(CF3C(O)CC(CF3)O)(CO)2*": "Ir to 3 Ir; C to 1 Ir (×2); C to 2 Ir; O to 1 Ir", "Ir(CO)2*": "Ir to 3 Ir", "CF3C(O)CC(CF3)O*": "O to 1 Ir (×2); C to 2 Ir"}, "along_the_path": {"before": {"eV_against_the_top_on_the_structures_mesh": -0.22, "parting_Ir1–C8_Å": 2.16, "bonded": "Ir to 3 Ir; C to 1 Ir (×2); O to 1 Ir (×2)"}, "top": {"eV_against_the_top_on_the_structures_mesh": 0.0, "parting_Ir1–C8_Å": 2.72, "bonded": "Ir to 3 Ir; C to 1 Ir; O to 1 Ir (×2); C to 2 Ir"}, "after": {"eV_against_the_top_on_the_structures_mesh": -0.04, "parting_Ir1–C8_Å": 3.1, "bonded": "Ir to 3 Ir; C to 1 Ir; O to 1 Ir (×2); C to 2 Ir"}}, "at_the_top": {"bonds_to_the_slab_Å": {"Ir1–Ir(s)": [2.54, 2.66, 2.84], "C2–Ir(s)": [2.04], "O6–Ir(s)": [2.06], "C8–Ir(s)": [2.14, 2.46], "O10–Ir(s)": [2.07]}, "own_bonds_Å": {"Ir1–C2": 2.0, "C2–O3": 1.18, "Ir1–C4": 1.86, "C4–O5": 1.16, "O6–C7": 1.26, "C7–C8": 1.45, "C8–C9": 1.43, "C9–O10": 1.28, "C9–C11": 1.55, "C11–F12": 1.35, "C11–F13": 1.34, "C11–F14": 1.35, "C7–C15": 1.55, "C15–F16": 1.34, "C15–F17": 1.35, "C15–F18": 1.35}, "bader_charge_e": -0.84, "bader_charges_e": {"Ir1": 0.33, "C2": 0.83, "O3": -1.06, "C4": 0.95, "O5": -1.08, "O6": -1.02, "C7": 0.81, "C8": -0.22, "C9": 0.78, "O10": -1.03, "C11": 1.79, "F12": -0.62, "F13": -0.61, "F14": -0.63, "C15": 1.8, "F16": -0.61, "F17": -0.63, "F18": -0.62}, "work_function_eV": {"clean": 5.75, "with_it": 6.02}, "d_band_centre_of_the_bonded_atoms_when_clean_eV": -2.13, "largest_move_of_a_slab_atom_Å": 0.18, "wavenumbers_cm-1": "77i 32 42 49 53 61 67 75 75 88 93 119 135 156 161 172 191 229 238 277 284 293 364 385 416 449 457 462 479 493 497 500 504 511 562 583 628 641 687 700 751 852 1059 1074 1097 1130 1134 1138 1235 1294 1392 1437 1786 1993", "structure_Å": "Ir1 0.00 0.00 2.17; C2 -1.74 -1.00 2.20; O3 -2.42 -1.42 3.07; C4 0.87 -0.86 3.57; O5 1.46 -1.42 4.40; O6 1.05 3.79 2.09; C7 0.16 3.10 2.66; C8 -0.97 2.53 1.95; C9 -2.27 2.41 2.53; O10 -3.20 1.66 2.07; C11 -2.79 3.27 3.70; F12 -3.95 3.87 3.33; F13 -3.06 2.51 4.78; F14 -1.93 4.25 4.06; C15 0.53 2.86 4.15; F16 0.63 4.01 4.82; F17 -0.36 2.06 4.78; F18 1.74 2.25 4.20; Ir(s) -1.81 -0.89 0.17; Ir(s) 1.00 -0.89 0.02; Ir(s) -0.44 1.60 0.10; Ir(s) 0.99 3.92 0.03; Ir(s) -1.80 3.89 0.08; Ir(s) -3.21 1.50 0.01"}}, "notes": ["Whatever has over nine atoms other than H is in a wider cell than the rest. Each energy is taken against its own cell's clean slab."], "run_times": ["a search for a fragment's poses with the learned potential PET-MAD (168 atoms): 2,408 s on 16 vCPUs (Intel Xeon).", "a search for a step's saddles with the learned potential PET-MAD, 2 runs (168 atoms): 1,843 to 3,659 s each on 16 vCPUs (AMD EPYC).", "rev-vdW-DF2 search for a saddle and its ends in our DFT code, with the learned potential PET-MAD choosing the steps, 3 runs (168 atoms): 561 to 6,734 s each on 16 vCPUs (AMD EPYC, Intel Xeon).", "rev-vdW-DF2 relaxation of a slab in our DFT code (150 atoms): 177 s on 16 vCPUs (AMD EPYC).", "a run of our DFT code that needed more memory, 2 runs (150 to 168 atoms): 260 to 371 s each on 16 vCPUs (AMD EPYC, Intel Xeon).", "rev-vdW-DF2 single point on a slab in our DFT code, with a search for lower electronic states, 2 runs (150 to 168 atoms): 891 to 962 s each on 32 vCPUs (AMD EPYC).", "r²SCAN+rVV10 single point on a slab in our DFT code, with a search for lower electronic states, 2 runs (150 to 168 atoms): 475 to 937 s each on 16 vCPUs (AMD EPYC).", "optB88-vdW single point on a slab in our DFT code, with a search for lower electronic states, 2 runs (150 to 168 atoms): 189 to 996 s each on 16 vCPUs (AMD EPYC, Intel Xeon).", "RPBE single point on a slab in our DFT code, with a search for lower electronic states, 2 runs (150 to 168 atoms): 123 to 912 s each on 16 vCPUs (AMD EPYC, Intel Xeon).", "rev-vdW-DF2 single point on a slab in our DFT code, with a search for lower electronic states (150 atoms): 111 s on 16 vCPUs (AMD EPYC).", "searches for saddles and their ends with a learned potential, and not DFT (168 atoms): 30 s on one shared H100.", "rev-vdW-DF2 force constants of an adsorbate by finite differences in our DFT code, 3 runs (168 atoms): 1,923 to 3,092 s each on 16 vCPUs (AMD EPYC, Intel Xeon)."]}